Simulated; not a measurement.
{"series": "A free film of polar orthorhombic (Pca2₁) HfO2 with (010) faces, 6 layers of cations thick, at its crystal's own lattice, with n × (NH3 taken up) on each face of the cell", "what_changes": "the number n", "about": "These values are gathered from the members' own records, and the series may have further members that aren't given here. A pair of members is compared in the methods that have both. The methods disagree on it if two put it in opposite orders, each by more than any stated margin, and it's otherwise too close to tell if one is within that margin. Signs are counted likewise. A percentage is null where the mean size is within the margin. Agreement between methods doesn't show that they're right.", "quantities": [{"quantity": "the mean surface energy of its two faces, against free NH3 at 0 K, in J/m²", "methods_and_checks": ["Single points, in VASP unless another code is named, on r²SCAN+rVV10 structures that the learned potential PET-MAD searched, at 0 K with static nuclei. One-shot HSE06 is HSE06's energy and levels on r²SCAN+rVV10's orbitals, without self-consistency. r²SCAN+rVV10's adsorption energies of water, with no vibrations, against 10 heats measured on oxides' powders: 39% off on average (our mark is 25%), and 10 are too large in size; the changes between them are 59% off (mark 50%), and 26 of 33 go the right way. This missed our marks. r²SCAN+rVV10's adsorption energies of water and ammonia, with no vibrations, against 6 from thermal desorption off single faces of TiO2 and MgO: 24% off on average (our mark is 25%), and 5 are too large in size; the changes between them are 40% off (mark 50%), and 6 of 6 go the right way. This met our marks. r²SCAN+rVV10's surface energies with water, against 7 measured on powders: 62% off on average (our mark is 25%), and 0 are too large in size; the changes between them are 92% off (mark 50%), and 13 of 17 go the right way. This missed our marks. A search with twice the effort, from another seed, found a lower form, by over 0.02 J/m², in 3 of 34 films with an ending or moved ions that keep their phase. The largest gain was 0.09 J/m², or 8% of their mean surface energy. The records give the forms so found, but a film with no such start may have missed as much."], "members": [{"member": "n = 1", "note": "The bare film that its change counts from is only metastable, 0.44 J/m² over one that has left the phase, in r²SCAN+rVV10.", "r²SCAN+rVV10": 1.252, "r²SCAN": 1.109, "PBEsol": 0.947, "LDA": 0.935, "one-shot HSE06": 1.062, "HSE06": 1.054}, {"member": "n = 2", "note": "The first empty level of the film lies so near the vacuum's that it may be a state of the vacuum. The bare film that its change counts from is only metastable, 0.44 J/m² over one that has left the phase, in r²SCAN+rVV10.", "r²SCAN+rVV10": 0.513, "r²SCAN": 0.509, "PBEsol": 0.337, "LDA": 0.03, "one-shot HSE06": 0.619, "HSE06": 0.611}], "agreement": {"margin": 0.02, "all methods": {"on_each_member's_sign": {"agree": 2, "disagree": 0}, "on_each_pair's_order": {"agree": 1, "disagree": 0}}, "r²SCAN against r²SCAN+rVV10": {"on_each_member's_sign": {"agree": 2, "disagree": 0}, "on_each_pair's_order": {"agree": 1, "disagree": 0}, "mean_difference": -0.0735, "mean_absolute_difference_as_percent_of_the_mean_size": 8.3, "mean_absolute_difference_in_changes_between_members_as_percent_of_their_mean_size": 18.8}, "PBEsol against r²SCAN+rVV10": {"on_each_member's_sign": {"agree": 2, "disagree": 0}, "on_each_pair's_order": {"agree": 1, "disagree": 0}, "mean_difference": -0.241, "mean_absolute_difference_as_percent_of_the_mean_size": 27.3, "mean_absolute_difference_in_changes_between_members_as_percent_of_their_mean_size": 17.5}, "LDA against r²SCAN+rVV10": {"on_each_member's_sign": {"agree": 2, "disagree": 0}, "on_each_pair's_order": {"agree": 1, "disagree": 0}, "mean_difference": -0.4, "mean_absolute_difference_as_percent_of_the_mean_size": 45.3, "mean_absolute_difference_in_changes_between_members_as_percent_of_their_mean_size": 22.5}, "one-shot HSE06 against r²SCAN+rVV10": {"on_each_member's_sign": {"agree": 2, "disagree": 0}, "on_each_pair's_order": {"agree": 1, "disagree": 0}, "mean_difference": -0.042, "mean_absolute_difference_as_percent_of_the_mean_size": 16.8, "mean_absolute_difference_in_changes_between_members_as_percent_of_their_mean_size": 40.1}, "HSE06 against r²SCAN+rVV10": {"on_each_member's_sign": {"agree": 2, "disagree": 0}, "on_each_pair's_order": {"agree": 1, "disagree": 0}, "mean_difference": -0.05, "mean_absolute_difference_as_percent_of_the_mean_size": 16.8, "mean_absolute_difference_in_changes_between_members_as_percent_of_their_mean_size": 40.1}}}, {"quantity": "the film's energy over the compound's usual crystal, against free NH3 at 0 K, in meV per cation", "methods_and_checks": ["Single points, in VASP unless another code is named, on r²SCAN+rVV10 structures that the learned potential PET-MAD searched, at 0 K with static nuclei. One-shot HSE06 is HSE06's energy and levels on r²SCAN+rVV10's orbitals, without self-consistency. r²SCAN+rVV10's adsorption energies of water, with no vibrations, against 10 heats measured on oxides' powders: 39% off on average (our mark is 25%), and 10 are too large in size; the changes between them are 59% off (mark 50%), and 26 of 33 go the right way. This missed our marks. r²SCAN+rVV10's adsorption energies of water and ammonia, with no vibrations, against 6 from thermal desorption off single faces of TiO2 and MgO: 24% off on average (our mark is 25%), and 5 are too large in size; the changes between them are 40% off (mark 50%), and 6 of 6 go the right way. This met our marks. r²SCAN+rVV10's surface energies with water, against 7 measured on powders: 62% off on average (our mark is 25%), and 0 are too large in size; the changes between them are 92% off (mark 50%), and 13 of 17 go the right way. This missed our marks. A search with twice the effort, from another seed, found a lower form, by over 0.02 J/m², in 3 of 34 films with an ending or moved ions that keep their phase. The largest gain was 0.09 J/m², or 8% of their mean surface energy. The records give the forms so found, but a film with no such start may have missed as much."], "members": [{"member": "n = 1", "note": "The bare film that its change counts from is only metastable, 0.44 J/m² over one that has left the phase, in r²SCAN+rVV10.", "r²SCAN+rVV10": 387.5, "r²SCAN": 365.5, "PBEsol": 319.2, "LDA": 304.6, "one-shot HSE06": 362.6, "HSE06": 361.0}, {"member": "n = 2", "note": "The first empty level of the film lies so near the vacuum's that it may be a state of the vacuum. The bare film that its change counts from is only metastable, 0.44 J/m² over one that has left the phase, in r²SCAN+rVV10.", "r²SCAN+rVV10": 185.3, "r²SCAN": 201.1, "PBEsol": 152.3, "LDA": 56.7, "one-shot HSE06": 241.3, "HSE06": 239.7}], "agreement": {"margin": 3.0, "all methods": {"on_each_member's_sign": {"agree": 2, "disagree": 0}, "on_each_pair's_order": {"agree": 1, "disagree": 0}}, "r²SCAN against r²SCAN+rVV10": {"on_each_member's_sign": {"agree": 2, "disagree": 0}, "on_each_pair's_order": {"agree": 1, "disagree": 0}, "mean_difference": -3.1, "mean_absolute_difference_as_percent_of_the_mean_size": 6.6, "mean_absolute_difference_in_changes_between_members_as_percent_of_their_mean_size": 18.7}, "PBEsol against r²SCAN+rVV10": {"on_each_member's_sign": {"agree": 2, "disagree": 0}, "on_each_pair's_order": {"agree": 1, "disagree": 0}, "mean_difference": -50.7, "mean_absolute_difference_as_percent_of_the_mean_size": 17.7, "mean_absolute_difference_in_changes_between_members_as_percent_of_their_mean_size": 17.5}, "LDA against r²SCAN+rVV10": {"on_each_member's_sign": {"agree": 2, "disagree": 0}, "on_each_pair's_order": {"agree": 1, "disagree": 0}, "mean_difference": -106.0, "mean_absolute_difference_as_percent_of_the_mean_size": 36.9, "mean_absolute_difference_in_changes_between_members_as_percent_of_their_mean_size": 22.6}, "one-shot HSE06 against r²SCAN+rVV10": {"on_each_member's_sign": {"agree": 2, "disagree": 0}, "on_each_pair's_order": {"agree": 1, "disagree": 0}, "mean_difference": 15.6, "mean_absolute_difference_as_percent_of_the_mean_size": 14.1, "mean_absolute_difference_in_changes_between_members_as_percent_of_their_mean_size": 40.0}, "HSE06 against r²SCAN+rVV10": {"on_each_member's_sign": {"agree": 2, "disagree": 0}, "on_each_pair's_order": {"agree": 1, "disagree": 0}, "mean_difference": 13.9, "mean_absolute_difference_as_percent_of_the_mean_size": 14.1, "mean_absolute_difference_in_changes_between_members_as_percent_of_their_mean_size": 40.0}}}, {"quantity": "the film's gap, in eV", "methods_and_checks": ["Single points, in VASP unless another code is named, on r²SCAN+rVV10 structures that the learned potential PET-MAD searched, at 0 K with static nuclei. One-shot HSE06 is HSE06's energy and levels on r²SCAN+rVV10's orbitals, without self-consistency. The crystals' ionisation energies in HSE06, one-shot or self-consistent, against 9 from photoemission on oxides and GaN: 7% off on average (our mark is 10%), and 3 are too large in size; the changes between them are 71% off (mark 50%), and 24 of 27 go the right way. This missed our marks. A search with twice the effort, from another seed, found a lower form, by over 0.02 J/m², in 3 of 34 films with an ending or moved ions that keep their phase. The largest gain was 0.09 J/m², or 8% of their mean surface energy. The records give the forms so found, but a film with no such start may have missed as much. With hydrogen on the faces, the levels depend on which of several nearly tied arrangements is lowest. In 33 of our first 94 watered films with several forms, those within 0.1 eV of each other differed by over 0.5 eV in the vacuum's step, and by up to 1.9 eV, or 30% of an ionisation energy. One-shot gaps are wider than self-consistent ones by 10% in TiO2, 32% in CeO2, and within 5% of them in our other compounds that had both."], "members": [{"member": "n = 1", "note": "The bare film that its change counts from is only metastable, 0.44 J/m² over one that has left the phase, in r²SCAN+rVV10.", "r²SCAN+rVV10": 4.53, "one-shot HSE06": 5.52, "HSE06": 5.35}, {"member": "n = 2", "note": "The first empty level of the film lies so near the vacuum's that it may be a state of the vacuum. The bare film that its change counts from is only metastable, 0.44 J/m² over one that has left the phase, in r²SCAN+rVV10.", "r²SCAN+rVV10": 4.12, "one-shot HSE06": 4.74, "HSE06": 4.65}], "agreement": {"margin": 0.05, "all methods": {"on_each_member's_sign": {"agree": 2, "disagree": 0}, "on_each_pair's_order": {"agree": 1, "disagree": 0}}, "one-shot HSE06 against r²SCAN+rVV10": {"on_each_member's_sign": {"agree": 2, "disagree": 0}, "on_each_pair's_order": {"agree": 1, "disagree": 0}, "mean_difference": 0.805, "mean_absolute_difference_as_percent_of_the_mean_size": 18.6, "mean_absolute_difference_in_changes_between_members_as_percent_of_their_mean_size": 90.2}, "HSE06 against r²SCAN+rVV10": {"on_each_member's_sign": {"agree": 2, "disagree": 0}, "on_each_pair's_order": {"agree": 1, "disagree": 0}, "mean_difference": 0.675, "mean_absolute_difference_as_percent_of_the_mean_size": 15.6, "mean_absolute_difference_in_changes_between_members_as_percent_of_their_mean_size": 70.7}}}, {"quantity": "the crystal's ionisation energy through the film's faces, as their mean, in eV", "methods_and_checks": ["Single points, in VASP unless another code is named, on r²SCAN+rVV10 structures that the learned potential PET-MAD searched, at 0 K with static nuclei. One-shot HSE06 is HSE06's energy and levels on r²SCAN+rVV10's orbitals, without self-consistency. The crystals' ionisation energies in HSE06, one-shot or self-consistent, against 9 from photoemission on oxides and GaN: 7% off on average (our mark is 10%), and 3 are too large in size; the changes between them are 71% off (mark 50%), and 24 of 27 go the right way. This missed our marks. A search with twice the effort, from another seed, found a lower form, by over 0.02 J/m², in 3 of 34 films with an ending or moved ions that keep their phase. The largest gain was 0.09 J/m², or 8% of their mean surface energy. The records give the forms so found, but a film with no such start may have missed as much. With hydrogen on the faces, the levels depend on which of several nearly tied arrangements is lowest. In 33 of our first 94 watered films with several forms, those within 0.1 eV of each other differed by over 0.5 eV in the vacuum's step, and by up to 1.9 eV, or 30% of an ionisation energy. One-shot gaps are wider than self-consistent ones by 10% in TiO2, 32% in CeO2, and within 5% of them in our other compounds that had both."], "members": [{"member": "n = 1", "note": "The bare film that its change counts from is only metastable, 0.44 J/m² over one that has left the phase, in r²SCAN+rVV10.", "r²SCAN+rVV10": 5.72, "one-shot HSE06": 6.47, "HSE06": 6.44}, {"member": "n = 2", "note": "The first empty level of the film lies so near the vacuum's that it may be a state of the vacuum. The bare film that its change counts from is only metastable, 0.44 J/m² over one that has left the phase, in r²SCAN+rVV10.", "r²SCAN+rVV10": 4.52, "one-shot HSE06": 5.27, "HSE06": 5.19}], "agreement": {"margin": 0.05, "all methods": {"on_each_member's_sign": {"agree": 2, "disagree": 0}, "on_each_pair's_order": {"agree": 1, "disagree": 0}}, "one-shot HSE06 against r²SCAN+rVV10": {"on_each_member's_sign": {"agree": 2, "disagree": 0}, "on_each_pair's_order": {"agree": 1, "disagree": 0}, "mean_difference": 0.75, "mean_absolute_difference_as_percent_of_the_mean_size": 14.6, "mean_absolute_difference_in_changes_between_members_as_percent_of_their_mean_size": 0.0}, "HSE06 against r²SCAN+rVV10": {"on_each_member's_sign": {"agree": 2, "disagree": 0}, "on_each_pair's_order": {"agree": 1, "disagree": 0}, "mean_difference": 0.695, "mean_absolute_difference_as_percent_of_the_mean_size": 13.6, "mean_absolute_difference_in_changes_between_members_as_percent_of_their_mean_size": 4.2}}}, {"quantity": "the energy of the change from the bare film, against free NH3 at 0 K, in eV for each (NH3 taken up)", "methods_and_checks": ["Single points, in VASP unless another code is named, on r²SCAN+rVV10 structures that the learned potential PET-MAD searched, at 0 K with static nuclei. One-shot HSE06 is HSE06's energy and levels on r²SCAN+rVV10's orbitals, without self-consistency. r²SCAN+rVV10's adsorption energies of water, with no vibrations, against 10 heats measured on oxides' powders: 39% off on average (our mark is 25%), and 10 are too large in size; the changes between them are 59% off (mark 50%), and 26 of 33 go the right way. This missed our marks. r²SCAN+rVV10's adsorption energies of water and ammonia, with no vibrations, against 6 from thermal desorption off single faces of TiO2 and MgO: 24% off on average (our mark is 25%), and 5 are too large in size; the changes between them are 40% off (mark 50%), and 6 of 6 go the right way. This met our marks. r²SCAN+rVV10's surface energies with water, against 7 measured on powders: 62% off on average (our mark is 25%), and 0 are too large in size; the changes between them are 92% off (mark 50%), and 13 of 17 go the right way. This missed our marks. A search with twice the effort, from another seed, found a lower form, by over 0.02 J/m², in 3 of 34 films with an ending or moved ions that keep their phase. The largest gain was 0.09 J/m², or 8% of their mean surface energy. The records give the forms so found, but a film with no such start may have missed as much."], "members": [{"member": "n = 1", "note": "The bare film that its change counts from is only metastable, 0.44 J/m² over one that has left the phase, in r²SCAN+rVV10.", "r²SCAN+rVV10": -1.772, "r²SCAN": -1.595, "PBEsol": -1.591, "LDA": -1.965, "one-shot HSE06": -1.433, "HSE06": -1.436}, {"member": "n = 2", "note": "The first empty level of the film lies so near the vacuum's that it may be a state of the vacuum. The bare film that its change counts from is only metastable, 0.44 J/m² over one that has left the phase, in r²SCAN+rVV10.", "r²SCAN+rVV10": -1.492, "r²SCAN": -1.291, "PBEsol": -1.296, "LDA": -1.726, "one-shot HSE06": -1.08, "HSE06": -1.082}], "agreement": {"margin": 0.03, "all methods": {"on_each_member's_sign": {"agree": 2, "disagree": 0}, "on_each_pair's_order": {"agree": 1, "disagree": 0}}, "r²SCAN against r²SCAN+rVV10": {"on_each_member's_sign": {"agree": 2, "disagree": 0}, "on_each_pair's_order": {"agree": 1, "disagree": 0}, "mean_difference": 0.189, "mean_absolute_difference_as_percent_of_the_mean_size": 11.6, "mean_absolute_difference_in_changes_between_members_as_percent_of_their_mean_size": 8.6}, "PBEsol against r²SCAN+rVV10": {"on_each_member's_sign": {"agree": 2, "disagree": 0}, "on_each_pair's_order": {"agree": 1, "disagree": 0}, "mean_difference": 0.189, "mean_absolute_difference_as_percent_of_the_mean_size": 11.6, "mean_absolute_difference_in_changes_between_members_as_percent_of_their_mean_size": 5.4}, "LDA against r²SCAN+rVV10": {"on_each_member's_sign": {"agree": 2, "disagree": 0}, "on_each_pair's_order": {"agree": 1, "disagree": 0}, "mean_difference": -0.214, "mean_absolute_difference_as_percent_of_the_mean_size": 13.1, "mean_absolute_difference_in_changes_between_members_as_percent_of_their_mean_size": 14.6}, "one-shot HSE06 against r²SCAN+rVV10": {"on_each_member's_sign": {"agree": 2, "disagree": 0}, "on_each_pair's_order": {"agree": 1, "disagree": 0}, "mean_difference": 0.375, "mean_absolute_difference_as_percent_of_the_mean_size": 23.0, "mean_absolute_difference_in_changes_between_members_as_percent_of_their_mean_size": 26.1}, "HSE06 against r²SCAN+rVV10": {"on_each_member's_sign": {"agree": 2, "disagree": 0}, "on_each_pair's_order": {"agree": 1, "disagree": 0}, "mean_difference": 0.373, "mean_absolute_difference_as_percent_of_the_mean_size": 22.9, "mean_absolute_difference_in_changes_between_members_as_percent_of_their_mean_size": 26.4}}}, {"quantity": "the mean surface stress, in N/m", "methods_and_checks": ["Single points, in VASP unless another code is named, on r²SCAN+rVV10 structures that the learned potential PET-MAD searched, at 0 K with static nuclei. One-shot HSE06 is HSE06's energy and levels on r²SCAN+rVV10's orbitals, without self-consistency. It hasn't been checked against measurements. A search with twice the effort, from another seed, found a lower form, by over 0.02 J/m², in 3 of 34 films with an ending or moved ions that keep their phase. The largest gain was 0.09 J/m², or 8% of their mean surface energy. The records give the forms so found, but a film with no such start may have missed as much."], "members": [{"member": "n = 1", "note": "The bare film that its change counts from is only metastable, 0.44 J/m² over one that has left the phase, in r²SCAN+rVV10.", "r²SCAN+rVV10": -0.69}, {"member": "n = 2", "note": "The first empty level of the film lies so near the vacuum's that it may be a state of the vacuum. The bare film that its change counts from is only metastable, 0.44 J/m² over one that has left the phase, in r²SCAN+rVV10.", "r²SCAN+rVV10": -1.11}]}, {"quantity": "the polar shift in the film's middle, as a percentage of the crystal's", "methods_and_checks": ["Single points, in VASP unless another code is named, on r²SCAN+rVV10 structures that the learned potential PET-MAD searched, at 0 K with static nuclei. One-shot HSE06 is HSE06's energy and levels on r²SCAN+rVV10's orbitals, without self-consistency. It hasn't been checked against measurements. A search with twice the effort, from another seed, found a lower form, by over 0.02 J/m², in 3 of 34 films with an ending or moved ions that keep their phase. The largest gain was 0.09 J/m², or 8% of their mean surface energy. The records give the forms so found, but a film with no such start may have missed as much. With hydrogen on the faces, the levels depend on which of several nearly tied arrangements is lowest. In 33 of our first 94 watered films with several forms, those within 0.1 eV of each other differed by over 0.5 eV in the vacuum's step, and by up to 1.9 eV, or 30% of an ionisation energy."], "members": [{"member": "n = 1", "note": "The bare film that its change counts from is only metastable, 0.44 J/m² over one that has left the phase, in r²SCAN+rVV10.", "r²SCAN+rVV10": 103.0}, {"member": "n = 2", "note": "The first empty level of the film lies so near the vacuum's that it may be a state of the vacuum. The bare film that its change counts from is only metastable, 0.44 J/m² over one that has left the phase, in r²SCAN+rVV10.", "r²SCAN+rVV10": 103.0}]}]}